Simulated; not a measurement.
{"formula": "AgCuGa2O4", "space_group": "P-6m2", "property": "relaxed structure and formation energy", "method": {"name": "r²SCAN", "program": "dft", "known_error": "On oxides and halides in our tests, it missed measured formation enthalpies by 0.07 eV per atom and volumes by 1% on average. Its competing phases and elements may have used one too. Put on one zero, their energies agreed within 0.13 meV per atom in nine of ten, but about one magnetic run in fifty ended in another state."}, "notes": ["A learned potential took the relaxation's first steps, and DFT finished it. No distortion of lower symmetry was looked for, except any that an order of spins or orbitals brings, so the crystal may be unstable against one.", "The hull is built from a list of measured and predicted phases of these elements, in the same method. Most of those were relaxed by a learned potential and then loosely by DFT, which in a few left the potential's cell as it was.", "In our tests the cohesive energies of 22 transition metals missed by 0.4 eV per atom on average, and a compound carries its elements' errors in proportion.", "A label such as O1 counts that element's sites, in the structure's order.", "The formation energy is relative to fcc Ag, fcc Cu, α-Ga and O₂ molecules.", "Our list of phases has no other structure of this formula, so none was compared.", "r²SCAN binds monovalent Cu in oxides too weakly against divalent Cu and the metal, by about 0.1 eV for each Cu atom in our test against measurement. So it makes Cu₂O unstable against CuO and Cu, though the real one is stable.", "r²SCAN puts Cu's and Ag's filled d levels too high, so such a compound's gap is typically 0.8 to 1.5 eV too narrow, and can close."], "caution": "Some of these results are doubtful; see the notes after them.", "structure": {"cell": {"a": 2.976, "c": 11.924}, "sites": [["Ag", "1a", 0, 0, 0], ["Cu", "1d", "1/3", "2/3", 0.5], ["Ga", "2i", "2/3", "1/3", 0.2605], ["O", "2g", 0, 0, 0.1763], ["O", "2h", "1/3", "2/3", 0.3449]], "relaxed_in": "r²SCAN", "before_relaxation": {"source": "a calculated one from the Open Quantum Materials Database", "space_group": "P-6m2", "cell": {"a": 2.987, "c": 11.913}, "sites": [["Ag", "1a", 0, 0, 0], ["Cu", "1d", "1/3", "2/3", 0.5], ["Ga", "2i", "2/3", "1/3", 0.2602], ["O", "2g", 0, 0, 0.1757], ["O", "2h", "1/3", "2/3", 0.3457]]}}, "values": {"formation_energy_eV_per_atom": -1.466, "energy_above_hull_meV_per_atom": 31, "cohesive_energy_eV_per_atom": 4.44, "band_gap_eV": 0.6, "gap_is_direct": false, "least_direct_gap_eV": 1.47, "density_g_per_cm3": 6.81, "volume_Å3_per_atom": 11.43, "magnetic_order": "none", "dimensions_of_bonding": 3, "is_polar": false, "nearest_neighbours_Å": {"Cu–O": 1.85, "Ga–O": 1.99, "Ag–O": 2.1}, "neighbours": {"Ag": "2 O at 2.10 Å (180° apart) and 6 Ag at 2.98 Å", "Cu": "2 O at 1.85 Å (180° apart)", "Ga": "6 O at 1.99 Å [GaO₆ octahedron, angles 83 to 97°]", "O1": "3 Ga at 1.99 Å and 1 Ag at 2.10 Å", "O2": "1 Cu at 1.85 Å and 3 Ga at 1.99 Å"}, "shortest_distances_of_other_pairs_Å": {"Cu–Cu": 2.98, "Ga–Ga": 2.98, "Cu–Ga": 3.33, "Ag–Ga": 3.55}, "lowest_mixture_of_other_formulas": [{"formula": "Ga2O3", "space_group": "C2/m", "share_of_atoms": 0.625, "formation_energy_eV_per_atom": -2.087, "structure_is_from": "the Materials Project"}, {"formula": "CuO", "space_group": "C2/c", "share_of_atoms": 0.25, "formation_energy_eV_per_atom": -0.771, "structure_is_from": "the Materials Project"}, {"formula": "Ag", "share_of_atoms": 0.125}], "energy_above_that_mixture_meV_per_atom": 31}, "notes_on_the_results": {"notes": ["With a gap as narrow as this crystal's, r²SCAN can put the wrong valley lowest, as it does in Ge.", "Through its 6 O, Ga shares edges with 6 Ga. That count leaves out Ag and Cu.", "No lower state came from starting with parallel or opposed spins.", "The band gap is indirect, from H to Γ. The least direct gap lies at Γ."]}, "run_times": {"relaxation_and_ground_state": ["The learned potential PET-MAD, first guess at the structure, which DFT may not use (8 atoms): 12 s on 4 vCPUs (AMD EPYC).", "r²SCAN single point, 6 runs: from 6 s (8 atoms, 300 k-points, light settings) to 27 s (16 atoms, 150 k-points, spin-polarised, light settings) on 4 vCPUs (AMD EPYC), summing to 84 s.", "r²SCAN relaxation (8 atoms, 300 k-points, 5 steps): 15 s on 4 vCPUs (AMD EPYC).", "r²SCAN single point with band energies, 2 runs (8 atoms, 363 k-points): 12 s (bands at 24 k-points) and 20 s (bands at 126 k-points) on 4 vCPUs (AMD EPYC).", "Together these used 9.5 vCPU-minutes."]}}